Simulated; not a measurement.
{"formula": "Ba3(PO4)2", "space_group": "P2_1/c", "property": "band gap", "method": {"name": "HSE06, without phonons or spin–orbit coupling, but for the values that name the coupling", "program": "dft", "known_error": "In our tests on crystals other than halides to which it gave 4 to 6 eV, HSE06 missed 14 measured band gaps by 0.4 eV on average, nearly always too narrow, and 28 edges of absorption by as much, either way."}, "notes": ["Coordinates of k are in the reciprocal axes of the conventional cell."], "values": {"band_gap_eV": 5.82, "gap_type": "indirect", "valence_top_at": "zone-boundary point k = (0.5, 0, 0)", "conduction_bottom_at": "Γ", "least_direct_gap_eV": 5.87, "least_direct_gap_at": "Γ", "band_gap_with_spin_orbit_eV": 5.81}, "structure": {"cell": {"a": 5.75, "b": 10.293, "c": 10.389, "beta": 121.67}, "sites": [["Ba", "2a", 0, 0, 0], ["Ba", "4e", 0.1153, 0.1367, 0.6718], ["P", "4e", 0.3041, 0.6819, 0.2594], ["O", "4e", 0.1597, 0.6213, 0.3358], ["O", "4e", 0.217, 0.6038, 0.1137], ["O", "4e", 0.2198, 0.6739, 0.7214], ["O", "4e", 0.3837, 0.1751, 0.1332]], "relaxed_in": "r²SCAN", "starting_structure": "a guess, made by putting other elements into another crystal's structure, and relaxing or resizing it with learned potentials"}, "ground_state": {"method": "r²SCAN", "program": "dft", "energy_above_hull_meV_per_atom": 120, "band_gap_eV": 4.79, "magnetic_order": "none"}, "notes_on_the_results": {"notes": ["The gap with spin–orbit coupling is HSE06's, less the 0.01 eV that the coupling takes from the gap in r²SCAN on this structure.", "The remaining notes are on the crystal's structure and ground state.", "The crystal lies 120 meV per atom above another structure of this formula, a measured one (COD 1544726) in space group R-3m."]}, "run_times": {"this_property": ["HSE06 single point with band energies (26 atoms, 12 k-points, bands at 6 k-points): 25 s on 16 vCPUs (AMD EPYC).", "r²SCAN+SOC single point with band energies (26 atoms, 24 k-points, with a search for the band edges over many further k-points): 28 s on 16 vCPUs (AMD EPYC).", "Together these used 14 vCPU-minutes.", "Of these, the runs added for a study of the band edges with spin–orbit coupling (methods run: r²SCAN+SOC) used 7.5 vCPU-minutes.", "A calculation may also rest on runs that weren't added for it."]}}